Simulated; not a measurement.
{"material": "amorphous Mg₀.₇In₀.₃O₁.₁₅ on Ge", "family": "amorphous insulators on silicon, germanium and other cubic channels", "design": {"channel": "Ge", "host": "Mg", "guest": "In", "share": 0.3, "nitrogen": 0}, "what": "one periodic stack of amorphous Mg₀.₇In₀.₃O₁.₁₅ and Ge(001), with two interfaces", "formula": "In22Mg51Ge88O100", "method": "A stack is periodic, with two abrupt interfaces on Ge(001), and has no native oxide, interlayer, hydrogen or fixed charge. The insulator has just enough extra anions to take the electrons of the faces' cut bonds. The insulator was melted and quenched between the faces by the learned potential PET-MAD, with every mass set to 25 u, under restraints that keep the channel whole, its back bonds free of anions, the anions apart and the film unpolarised. Then r²SCAN relaxed it for up to about eight steps at one k-point, with the channel's inner planes held, and lined up the two sides by the potentials at their atoms. The insulator's edges are medians over 6 cells of the glass alone, which PET-MAD quenched and r²SCAN relaxed. They are from PBE0 with 1/ε∞ of exact exchange, in one snapshot of PET-MAD's zero-point and 300 K vibrations. The channel's edges are HSE06's at r²SCAN's lattice, with the valence edge raised as spin–orbit coupling raises r²SCAN's. The code is our DFT code, but for the channel's lattice and spin–orbit shift and the glass's ε∞, which are VASP's.", "check_against_measurements": {"summary": "This method failed its check, against internal photoemission from one group on 12 channels and photoemission from seven groups on silicon. Between channels, a change in the insulator's conduction edge over the channel's valence edge was 0.68 eV off (root mean square), where 0.5 was allowed and predicting no change gives 0.70. A change of insulator was 0.69 eV off for electrons, against 0.64, and 0.87 for holes, against 0.92. Without silica, both were about twice as far off as predicting no change. Against internal photoemission, the conduction edges of insulators other than silica lay 0.5 eV too low on silicon, on average, and 0.5 eV too high on germanium. Barriers for holes were 0.7 eV too high on average, and Al₂O₃'s and HfO₂'s on silicon 0.9 to 2.3 eV too high. Nine of the alloy channels weren't compared, SiGe among them. The channel's gap, which the barrier for electrons subtracts, is unchecked, as are the density, the permittivity and the bonds.", "properties": {}}, "caveats": ["The potential feels no long-range field, and it sets where the ions near the interface end up, and so the interface's dipole. Melting eight pairs again in r²SCAN moved their mean barriers by up to 0.7 eV, and the standard errors leave that out.", "A stack has a gap if r²SCAN gives it over 0.3 eV at its one k-point. The others are averaged in, and the mean is unsound if they are the majority.", "By our own rule, a cell is partly crystallised if its cations' strongest Bragg peak is over half a perfect crystal's. Glassy ones have 0.15 to 0.4 of it, and some lie between.", "The hybrid's gaps of these glasses can miss those of real films by about 2 eV either way. Silica's is 9.9 eV against a measured 8.9 (Afanas'ev and Stesmans, 2000)."], "this_stack": {"electron_barrier_ev": 0.153, "hole_barrier_ev": 3.275, "r2scan_gap_at_one_k_point_ev": 0.702}, "mean_of_all_stacks": {"electron_barrier_ev": 0.277, "hole_barrier_ev": 3.152, "percent_with_a_gap": 80.0}, "partly_crystallised": false, "strongest_bragg_peak_of_the_cations": 0.268, "mean_atom_of_the_channel_faces": {"bonds_to_insulator_anions": 2.125, "bonds_to_insulator_cations": 0.312, "bonds_along_the_face": 0.0, "share_with_under_four_bonds": 0.0}, "largest_force_left_ev_angstrom": 0.069, "quench_ps": 14.1, "structure_from_learned_potential": {"lattice_angstrom": [[11.361, 0.0, 0.0], [0.0, 11.361, 0.0], [0.0, 0.0, 33.131]], "sites_fractional": [["Ge", 0.0244, 0.0129, 0.4241], ["Ge", 0.2394, 0.2307, 0.4289], ["Ge", 0.0412, 0.5271, 0.4252], ["Ge", 0.2764, 0.7506, 0.4315], ["Ge", 0.4907, 0.9939, 0.4299], ["Ge", 0.7427, 0.2392, 0.4249], ["Ge", 0.5192, 0.5265, 0.4285], ["Ge", 0.734, 0.7307, 0.4308], ["Ge", 0.1351, 0.3748, 0.3851], ["Ge", 0.3815, 0.1265, 0.3857], ["Ge", 0.14, 0.8669, 0.3872], ["Ge", 0.3859, 0.6313, 0.3837], ["Ge", 0.6282, 0.382, 0.387], ["Ge", 0.8839, 0.1293, 0.3834], ["Ge", 0.6305, 0.8798, 0.3883], ["Ge", 0.88, 0.6259, 0.388], ["Ge", 0.0056, 0.2555, 0.3422], ["Ge", 0.2526, 0.0018, 0.3437], ["Ge", 0.0018, 0.7535, 0.3445], ["Ge", 0.2578, 0.5029, 0.3433], ["Ge", 0.503, 0.2559, 0.3441], ["Ge", 0.7547, 0.0014, 0.3439], ["Ge", 0.5076, 0.7577, 0.3428], ["Ge", 0.754, 0.5029, 0.344], ["Ge", 0.125, 0.125, 0.3], ["Ge", 0.375, 0.375, 0.3], ["Ge", 0.125, 0.625, 0.3], ["Ge", 0.375, 0.875, 0.3], ["Ge", 0.625, 0.125, 0.3], ["Ge", 0.875, 0.375, 0.3], ["Ge", 0.625, 0.625, 0.3], ["Ge", 0.875, 0.875, 0.3], ["Ge", 0.0, 0.0, 0.2572], ["Ge", 0.25, 0.25, 0.2572], ["Ge", 0.0, 0.5, 0.2572], ["Ge", 0.25, 0.75, 0.2572], ["Ge", 0.5, 0.0, 0.2572], ["Ge", 0.75, 0.25, 0.2572], ["Ge", 0.5, 0.5, 0.2572], ["Ge", 0.75, 0.75, 0.2572], ["Ge", 0.125, 0.375, 0.2143], ["Ge", 0.375, 0.125, 0.2143], ["Ge", 0.125, 0.875, 0.2143], ["Ge", 0.375, 0.625, 0.2143], ["Ge", 0.625, 0.375, 0.2143], ["Ge", 0.875, 0.125, 0.2143], ["Ge", 0.625, 0.875, 0.2143], ["Ge", 0.875, 0.625, 0.2143], ["Ge", 0.0, 0.25, 0.1715], ["Ge", 0.25, 0.0, 0.1715], ["Ge", 0.0, 0.75, 0.1715], ["Ge", 0.25, 0.5, 0.1715], ["Ge", 0.5, 0.25, 0.1715], ["Ge", 0.75, 0.0, 0.1715], ["Ge", 0.5, 0.75, 0.1715], ["Ge", 0.75, 0.5, 0.1715], ["Ge", 0.125, 0.125, 0.1286], ["Ge", 0.375, 0.375, 0.1286], ["Ge", 0.125, 0.625, 0.1286], ["Ge", 0.375, 0.875, 0.1286], ["Ge", 0.625, 0.125, 0.1286], ["Ge", 0.875, 0.375, 0.1286], ["Ge", 0.625, 0.625, 0.1286], ["Ge", 0.875, 0.875, 0.1286], ["Ge", 0.0018, 0.9986, 0.0851], ["Ge", 0.2494, 0.2518, 0.0851], ["Ge", 0.0011, 0.499, 0.0848], ["Ge", 0.2531, 0.7461, 0.0835], ["Ge", 0.4982, 0.0043, 0.0865], ["Ge", 0.7477, 0.2503, 0.0846], ["Ge", 0.5042, 0.5008, 0.0826], ["Ge", 0.7507, 0.745, 0.0848], ["Ge", 0.1329, 0.3817, 0.0413], ["Ge", 0.375, 0.1291, 0.0431], ["Ge", 0.1223, 0.8698, 0.0419], ["Ge", 0.3779, 0.6215, 0.0377], ["Ge", 0.6301, 0.3758, 0.0386], ["Ge", 0.87, 0.119, 0.0439], ["Ge", 0.6201, 0.8742, 0.0465], ["Ge", 0.8748, 0.6177, 0.0404], ["Ge", 0.9896, 0.2592, 0.0062], ["Ge", 0.2618, 0.9883, 0.002], ["Ge", 0.0105, 0.7314, 0.9985], ["Ge", 0.2421, 0.512, 0.9916], ["Ge", 0.4816, 0.2679, 0.9992], ["Ge", 0.7669, 0.9653, 0.004], ["Ge", 0.483, 0.7799, 0.9996], ["Ge", 0.7744, 0.4783, 0.9922], ["O", 0.4658, 0.1057, 0.8165], ["O", 0.4426, 0.4961, 0.4724], ["In", 0.173, 0.4185, 0.8732], ["O", 0.0447, 0.7123, 0.5249], ["In", 0.2111, 0.5402, 0.5902], ["O", 0.9882, 0.7122, 0.9455], ["O", 0.8933, 0.3736, 0.9828], ["In", 0.7862, 0.0118, 0.7783], ["Mg", 0.5984, 0.5238, 0.7072], ["Mg", 0.6653, 0.692, 0.5232], ["O", 0.853, 0.8607, 0.7463], ["O", 0.8291, 0.3064, 0.6784], ["O", 0.4321, 0.4627, 0.709], ["Mg", 0.7016, 0.1973, 0.702], ["Mg", 0.5949, 0.1305, 0.501], ["O", 0.7745, 0.7688, 0.4813], ["Mg", 0.9243, 0.8974, 0.6949], ["Mg", 0.1604, 0.0642, 0.6615], ["O", 0.9788, 0.9491, 0.9046], ["In", 0.6562, 0.3947, 0.8911], ["O", 0.5188, 0.5202, 0.9007], ["Mg", 0.1615, 0.6547, 0.8196], ["Mg", 0.3721, 0.9808, 0.8404], ["O", 0.2456, 0.9694, 0.5304], ["O", 0.2004, 0.384, 0.7382], ["O", 0.001, 0.2162, 0.5216], ["In", 0.704, 0.7436, 0.7513], ["Mg", 0.6336, 0.6517, 0.9166], ["O", 0.0309, 0.9539, 0.6485], ["Mg", 0.8324, 0.4315, 0.7206], ["Mg", 0.9205, 0.6096, 0.9007], ["O", 0.2751, 0.2616, 0.4802], ["O", 0.7118, 0.9921, 0.9552], ["Mg", 0.5057, 0.4985, 0.5982], ["In", 0.0969, 0.8627, 0.8646], ["Mg", 0.4254, 0.2719, 0.8349], ["O", 0.4913, 0.0512, 0.5707], ["Mg", 0.8783, 0.13, 0.4905], ["O", 0.7684, 0.5952, 0.7128], ["O", 0.5299, 0.9264, 0.7071], ["Mg", 0.3198, 0.0391, 0.5834], ["O", 0.2759, 0.5549, 0.8492], ["O", 0.3215, 0.2985, 0.8858], ["O", 0.2372, 0.9603, 0.7025], ["Mg", 0.3409, 0.5407, 0.669], ["O", 0.8288, 0.471, 0.5349], ["O", 0.0384, 0.4817, 0.4757], ["O", 0.8767, 0.918, 0.8262], ["In", 0.3916, 0.7632, 0.7393], ["O", 0.6391, 0.8961, 0.7899], ["O", 0.0553, 0.682, 0.8699], ["O", 0.6291, 0.6251, 0.4508], ["O", 0.3135, 0.1195, 0.6378], ["Mg", 0.3831, 0.3727, 0.5093], ["O", 0.4397, 0.3419, 0.5985], ["O", 0.8186, 0.8021, 0.6567], ["O", 0.1309, 0.1185, 0.4462], ["Mg", 0.1993, 0.9341, 0.7663], ["Mg", 0.4898, 0.3185, 0.7385], ["O", 0.0183, 0.5865, 0.7892], ["In", 0.7101, 0.8169, 0.8454], ["O", 0.7515, 0.4131, 0.8377], ["Mg", 0.8713, 0.8425, 0.9319], ["Mg", 0.5778, 0.9025, 0.9144], ["O", 0.7434, 0.5178, 0.941], ["O", 0.9403, 0.2173, 0.6104], ["O", 0.3792, 0.8773, 0.4371], ["O", 0.0987, 0.2072, 0.687], ["Mg", 0.34, 0.4847, 0.7627], ["O", 0.0582, 0.4538, 0.5665], ["O", 0.5834, 0.1298, 0.66], ["O", 0.878, 0.3766, 0.7744], ["O", 0.3672, 0.9037, 0.7798], ["O", 0.7414, 0.9799, 0.6027], ["Mg", 0.6773, 0.139, 0.9261], ["O", 0.3838, 0.3723, 0.978], ["Mg", 0.9377, 0.3152, 0.9268], ["Mg", 0.9387, 0.3758, 0.503], ["Mg", 0.7218, 0.292, 0.7851], ["O", 0.7971, 0.7325, 0.5651], ["O", 0.0038, 0.5009, 0.7068], ["Mg", 0.6188, 0.1108, 0.8434], ["In", 0.7825, 0.4014, 0.6285], ["O", 0.7843, 0.1598, 0.8224], ["Mg", 0.8743, 0.2878, 0.8525], ["Mg", 0.5912, 0.9093, 0.5714], ["O", 0.5376, 0.2871, 0.5148], ["In", 0.1436, 0.839, 0.5645], ["O", 0.0368, 0.7511, 0.7004], ["Mg", 0.1224, 0.1474, 0.8347], ["Mg", 0.1564, 0.6674, 0.9239], ["O", 0.2689, 0.7752, 0.8961], ["O", 0.378, 0.6009, 0.6128], ["O", 0.6476, 0.1305, 0.4426], ["Mg", 0.2923, 0.2823, 0.6181], ["Mg", 0.164, 0.5999, 0.497], ["In", 0.9101, 0.842, 0.5132], ["O", 0.9938, 0.1733, 0.8741], ["Mg", 0.3132, 0.9192, 0.922], ["Mg", 0.1118, 0.3841, 0.6853], ["O", 0.107, 0.6959, 0.606], ["Mg", 0.4221, 0.1681, 0.9106], ["O", 0.5461, 0.6713, 0.7359], ["O", 0.2955, 0.7281, 0.4861], ["In", 0.0551, 0.4087, 0.7759], ["O", 0.784, 0.264, 0.9075], ["O", 0.0336, 0.2072, 0.9588], ["O", 0.2782, 0.8781, 0.6094], ["In", 0.1697, 0.1339, 0.5133], ["Mg", 0.0801, 0.0843, 0.9202], ["O", 0.7853, 0.7284, 0.8968], ["Mg", 0.4255, 0.6274, 0.5167], ["O", 0.9807, 0.9335, 0.5611], ["O", 0.6606, 0.1315, 0.7552], ["O", 0.2203, 0.4264, 0.6421], ["In", 0.4121, 0.0469, 0.6841], ["O", 0.822, 0.2865, 0.4688], ["Mg", 0.9339, 0.17, 0.6678], ["Mg", 0.896, 0.8928, 0.6111], ["Mg", 0.8694, 0.0432, 0.8672], ["In", 0.8171, 0.1303, 0.578], ["Mg", 0.4013, 0.6603, 0.8749], ["In", 0.9405, 0.5969, 0.5671], ["O", 0.5492, 0.7627, 0.8734], ["Mg", 0.4072, 0.7643, 0.628], ["O", 0.2582, 0.6383, 0.7609], ["O", 0.6585, 0.3623, 0.7309], ["O", 0.5343, 0.1949, 0.9559], ["O", 0.2416, 0.5105, 0.9359], ["Mg", 0.0572, 0.2825, 0.5745], ["Mg", 0.9125, 0.6382, 0.6807], ["O", 0.2896, 0.5198, 0.5328], ["O", 0.575, 0.5527, 0.5462], ["O", 0.2123, 0.2012, 0.5712], ["O", 0.1483, 0.6367, 0.4366], ["In", 0.7112, 0.6839, 0.6234], ["O", 0.6948, 0.9981, 0.8795], ["O", 0.5745, 0.8134, 0.6233], ["O", 0.3237, 0.7196, 0.6802], ["O", 0.9886, 0.4391, 0.8889], ["O", 0.1416, 0.0902, 0.7791], ["O", 0.2195, 0.0335, 0.953], ["O", 0.7493, 0.0836, 0.524], ["O", 0.5563, 0.2424, 0.8764], ["O", 0.2066, 0.0149, 0.8641], ["O", 0.8682, 0.5638, 0.6259], ["Mg", 0.9391, 0.7832, 0.7947], ["O", 0.9503, 0.9808, 0.4706], ["In", 0.6716, 0.9519, 0.6632], ["O", 0.1539, 0.6479, 0.9885], ["O", 0.8747, 0.8584, 0.9912], ["O", 0.7021, 0.2883, 0.5863], ["In", 0.1678, 0.8129, 0.6616], ["Mg", 0.0982, 0.6315, 0.7368], ["O", 0.3726, 0.8851, 0.981], ["In", 0.5429, 0.1966, 0.6026], ["O", 0.4344, 0.3708, 0.79], ["O", 0.7885, 0.6868, 0.8047], ["O", 0.5181, 0.7897, 0.5307], ["Mg", 0.3888, 0.4247, 0.9218], ["Mg", 0.3898, 0.8822, 0.5007], ["O", 0.4838, 0.0178, 0.4821], ["O", 0.1106, 0.8201, 0.8006], ["Mg", 0.5149, 0.0147, 0.7674], ["Mg", 0.8456, 0.5282, 0.8073], ["In", 0.2218, 0.2003, 0.741], ["O", 0.4418, 0.0011, 0.8974], ["O", 0.6315, 0.5197, 0.6395], ["O", 0.3974, 0.1721, 0.7287], ["O", 0.5604, 0.7624, 0.9546], ["O", 0.1327, 0.3174, 0.8217], ["In", 0.6669, 0.3981, 0.5302], ["O", 0.8188, 0.0515, 0.6885]]}, "structure_after_r2scan": {"lattice_angstrom": [[11.361, 0.0, 0.0], [0.0, 11.361, 0.0], [0.0, 0.0, 33.131]], "sites_fractional": [["Ge", 0.0167, 0.0113, 0.4232], ["Ge", 0.2327, 0.2269, 0.4283], ["Ge", 0.032, 0.5219, 0.4246], ["Ge", 0.2655, 0.7456, 0.4312], ["Ge", 0.4794, 0.9856, 0.4298], ["Ge", 0.7332, 0.2428, 0.426], ["Ge", 0.5123, 0.5222, 0.4278], ["Ge", 0.7254, 0.7258, 0.4308], ["Ge", 0.1301, 0.373, 0.3851], ["Ge", 0.3768, 0.1232, 0.3862], ["Ge", 0.1327, 0.8651, 0.3876], ["Ge", 0.3804, 0.63, 0.3841], ["Ge", 0.6224, 0.3809, 0.3863], ["Ge", 0.8779, 0.1324, 0.3847], ["Ge", 0.6245, 0.8772, 0.3895], ["Ge", 0.8741, 0.6247, 0.3882], ["Ge", 0.0029, 0.2529, 0.3417], ["Ge", 0.2486, 0.999, 0.3435], ["Ge", 0.9986, 0.7509, 0.344], ["Ge", 0.2552, 0.5007, 0.3428], ["Ge", 0.4991, 0.2516, 0.3435], ["Ge", 0.7509, 0.9995, 0.3444], ["Ge", 0.5049, 0.7547, 0.3427], ["Ge", 0.7513, 0.5011, 0.3433], ["Ge", 0.125, 0.125, 0.3], ["Ge", 0.375, 0.375, 0.3], ["Ge", 0.125, 0.625, 0.3], ["Ge", 0.375, 0.875, 0.3], ["Ge", 0.625, 0.125, 0.3], ["Ge", 0.875, 0.375, 0.3], ["Ge", 0.625, 0.625, 0.3], ["Ge", 0.875, 0.875, 0.3], ["Ge", 0.0, 0.0, 0.2572], ["Ge", 0.25, 0.25, 0.2572], ["Ge", 0.0, 0.5, 0.2572], ["Ge", 0.25, 0.75, 0.2572], ["Ge", 0.5, 0.0, 0.2572], ["Ge", 0.75, 0.25, 0.2572], ["Ge", 0.5, 0.5, 0.2572], ["Ge", 0.75, 0.75, 0.2572], ["Ge", 0.125, 0.375, 0.2143], ["Ge", 0.375, 0.125, 0.2143], ["Ge", 0.125, 0.875, 0.2143], ["Ge", 0.375, 0.625, 0.2143], ["Ge", 0.625, 0.375, 0.2143], ["Ge", 0.875, 0.125, 0.2143], ["Ge", 0.625, 0.875, 0.2143], ["Ge", 0.875, 0.625, 0.2143], ["Ge", 0.0, 0.25, 0.1715], ["Ge", 0.25, 0.0, 0.1715], ["Ge", 0.0, 0.75, 0.1715], ["Ge", 0.25, 0.5, 0.1715], ["Ge", 0.5, 0.25, 0.1715], ["Ge", 0.75, 0.0, 0.1715], ["Ge", 0.5, 0.75, 0.1715], ["Ge", 0.75, 0.5, 0.1715], ["Ge", 0.125, 0.125, 0.1286], ["Ge", 0.375, 0.375, 0.1286], ["Ge", 0.125, 0.625, 0.1286], ["Ge", 0.375, 0.875, 0.1286], ["Ge", 0.625, 0.125, 0.1286], ["Ge", 0.875, 0.375, 0.1286], ["Ge", 0.625, 0.625, 0.1286], ["Ge", 0.875, 0.875, 0.1286], ["Ge", 0.001, 0.9992, 0.0861], ["Ge", 0.2477, 0.2534, 0.0853], ["Ge", 0.9993, 0.4985, 0.085], ["Ge", 0.2518, 0.7468, 0.0843], ["Ge", 0.4963, 0.0054, 0.0871], ["Ge", 0.748, 0.2502, 0.0852], ["Ge", 0.5031, 0.5, 0.0831], ["Ge", 0.749, 0.7456, 0.0854], ["Ge", 0.1292, 0.3812, 0.0406], ["Ge", 0.3703, 0.1274, 0.0434], ["Ge", 0.1167, 0.867, 0.0432], ["Ge", 0.3766, 0.6225, 0.0386], ["Ge", 0.6261, 0.3711, 0.0391], ["Ge", 0.872, 0.121, 0.0442], ["Ge", 0.6191, 0.8766, 0.047], ["Ge", 0.87, 0.616, 0.0411], ["Ge", 0.9869, 0.2601, 0.0048], ["Ge", 0.2531, 0.9861, 0.0042], ["Ge", 0.0004, 0.7337, 0.0001], ["Ge", 0.2332, 0.5214, 0.9941], ["Ge", 0.4785, 0.2623, 0.9999], ["Ge", 0.7683, 0.9677, 0.0058], ["Ge", 0.4794, 0.7822, 0.0016], ["Ge", 0.7689, 0.4752, 0.9936], ["O", 0.4435, 0.0989, 0.8172], ["O", 0.4382, 0.4867, 0.4721], ["In", 0.1588, 0.415, 0.8738], ["O", 0.0313, 0.7084, 0.5241], ["In", 0.1963, 0.5289, 0.5888], ["O", 0.9769, 0.7102, 0.9471], ["O", 0.8853, 0.3702, 0.9825], ["In", 0.7613, 0.0049, 0.7768], ["Mg", 0.5786, 0.5143, 0.7074], ["Mg", 0.6549, 0.6825, 0.5229], ["O", 0.8306, 0.8535, 0.7456], ["O", 0.8079, 0.2986, 0.6766], ["O", 0.413, 0.4516, 0.7082], ["Mg", 0.6794, 0.1889, 0.7001], ["Mg", 0.5888, 0.1243, 0.499], ["O", 0.7641, 0.7631, 0.4819], ["Mg", 0.9023, 0.8874, 0.6939], ["Mg", 0.1359, 0.0525, 0.6608], ["O", 0.9638, 0.9463, 0.904], ["In", 0.6382, 0.391, 0.8909], ["O", 0.5051, 0.5183, 0.9021], ["Mg", 0.1438, 0.6478, 0.8193], ["Mg", 0.3489, 0.976, 0.8414], ["O", 0.23, 0.9624, 0.5303], ["O", 0.1807, 0.3729, 0.7372], ["O", 0.9876, 0.2119, 0.5206], ["In", 0.6824, 0.7357, 0.7513], ["Mg", 0.6217, 0.6486, 0.9182], ["O", 0.0097, 0.9376, 0.6477], ["Mg", 0.8127, 0.4203, 0.7201], ["Mg", 0.9087, 0.6097, 0.9018], ["O", 0.2667, 0.2556, 0.48], ["O", 0.7208, 0.9909, 0.9561], ["Mg", 0.4899, 0.4888, 0.597], ["In", 0.0819, 0.8591, 0.8646], ["Mg", 0.4037, 0.2673, 0.835], ["O", 0.4717, 0.0367, 0.5727], ["Mg", 0.8647, 0.1294, 0.4887], ["O", 0.7485, 0.5849, 0.7144], ["O", 0.5091, 0.9178, 0.7059], ["Mg", 0.3008, 0.0307, 0.5832], ["O", 0.2598, 0.5538, 0.8511], ["O", 0.3052, 0.2968, 0.888], ["O", 0.215, 0.9498, 0.7022], ["Mg", 0.3224, 0.5289, 0.6678], ["O", 0.8153, 0.4702, 0.537], ["O", 0.026, 0.4778, 0.4754], ["O", 0.8541, 0.9131, 0.8254], ["In", 0.3696, 0.7544, 0.7389], ["O", 0.6174, 0.8888, 0.7903], ["O", 0.0426, 0.6804, 0.8707], ["O", 0.6205, 0.6208, 0.4511], ["O", 0.2878, 0.1094, 0.6379], ["Mg", 0.3733, 0.3653, 0.5086], ["O", 0.4264, 0.3322, 0.601], ["O", 0.7952, 0.792, 0.6573], ["O", 0.1252, 0.1137, 0.4457], ["Mg", 0.1784, 0.9266, 0.7653], ["Mg", 0.4705, 0.3059, 0.7375], ["O", 0.0007, 0.5749, 0.7898], ["In", 0.6943, 0.81, 0.8454], ["O", 0.7335, 0.4085, 0.8375], ["Mg", 0.857, 0.8436, 0.9335], ["Mg", 0.5602, 0.8974, 0.9131], ["O", 0.7302, 0.5166, 0.9435], ["O", 0.9327, 0.1996, 0.6102], ["O", 0.3638, 0.8755, 0.438], ["O", 0.0758, 0.1962, 0.6873], ["Mg", 0.3211, 0.4738, 0.761], ["O", 0.0421, 0.4449, 0.5658], ["O", 0.563, 0.1221, 0.6578], ["O", 0.8591, 0.3641, 0.7743], ["O", 0.3455, 0.8949, 0.7798], ["O", 0.7239, 0.9713, 0.6021], ["Mg", 0.6691, 0.1322, 0.9269], ["O", 0.3831, 0.368, 0.9793], ["Mg", 0.9245, 0.3115, 0.9252], ["Mg", 0.929, 0.3766, 0.5056], ["Mg", 0.6989, 0.2835, 0.7839], ["O", 0.7839, 0.7288, 0.5673], ["O", 0.9832, 0.4897, 0.7071], ["Mg", 0.5965, 0.1041, 0.8443], ["In", 0.7632, 0.3954, 0.6267], ["O", 0.7587, 0.1519, 0.8217], ["Mg", 0.8468, 0.2772, 0.8512], ["Mg", 0.5742, 0.8984, 0.5712], ["O", 0.5246, 0.274, 0.5191], ["In", 0.1277, 0.8316, 0.5635], ["O", 0.0159, 0.7401, 0.7009], ["Mg", 0.1019, 0.1446, 0.8335], ["Mg", 0.1442, 0.6653, 0.924], ["O", 0.2573, 0.7741, 0.8968], ["O", 0.3613, 0.5905, 0.6124], ["O", 0.6404, 0.1303, 0.442], ["Mg", 0.2775, 0.272, 0.6178], ["Mg", 0.152, 0.5954, 0.4961], ["In", 0.8996, 0.8416, 0.5111], ["O", 0.9721, 0.171, 0.8727], ["Mg", 0.3019, 0.9128, 0.9253], ["Mg", 0.0906, 0.3737, 0.6842], ["O", 0.0888, 0.6844, 0.6046], ["Mg", 0.4099, 0.1656, 0.9115], ["O", 0.5244, 0.662, 0.7365], ["O", 0.2854, 0.7214, 0.4862], ["In", 0.0368, 0.3974, 0.7758], ["O", 0.7672, 0.2634, 0.9078], ["O", 0.0264, 0.2074, 0.9569], ["O", 0.2585, 0.8674, 0.6091], ["In", 0.1571, 0.1286, 0.5118], ["Mg", 0.0695, 0.0799, 0.9188], ["O", 0.772, 0.7275, 0.898], ["Mg", 0.4149, 0.6196, 0.5154], ["O", 0.9637, 0.9263, 0.5613], ["O", 0.6358, 0.1247, 0.7536], ["O", 0.2013, 0.4152, 0.6413], ["In", 0.3931, 0.0386, 0.682], ["O", 0.795, 0.2927, 0.474], ["Mg", 0.9118, 0.1621, 0.6674], ["Mg", 0.8725, 0.8736, 0.6089], ["Mg", 0.8514, 0.0359, 0.8667], ["In", 0.8108, 0.1154, 0.5767], ["Mg", 0.3873, 0.6563, 0.8756], ["In", 0.9285, 0.5939, 0.5683], ["O", 0.5351, 0.7577, 0.8743], ["Mg", 0.3873, 0.7544, 0.6279], ["O", 0.2384, 0.6278, 0.7614], ["O", 0.6393, 0.3534, 0.7304], ["O", 0.5261, 0.1836, 0.9567], ["O", 0.2344, 0.5131, 0.9391], ["Mg", 0.0442, 0.2728, 0.5741], ["Mg", 0.8906, 0.6284, 0.6814], ["O", 0.2782, 0.5121, 0.532], ["O", 0.5642, 0.5417, 0.5457], ["O", 0.2, 0.1946, 0.5698], ["O", 0.1395, 0.6314, 0.4364], ["In", 0.691, 0.6743, 0.6229], ["O", 0.6764, 0.9957, 0.8811], ["O", 0.5547, 0.8037, 0.6233], ["O", 0.3013, 0.7077, 0.6799], ["O", 0.981, 0.4423, 0.8918], ["O", 0.1203, 0.0833, 0.7787], ["O", 0.2038, 0.0247, 0.9553], ["O", 0.741, 0.0721, 0.5228], ["O", 0.5373, 0.2403, 0.876], ["O", 0.1854, 0.0155, 0.8646], ["O", 0.8513, 0.5559, 0.6264], ["Mg", 0.9192, 0.7807, 0.7936], ["O", 0.9443, 0.9806, 0.4704], ["In", 0.6514, 0.9447, 0.662], ["O", 0.1482, 0.6566, 0.9903], ["O", 0.8742, 0.8579, 0.9934], ["O", 0.6949, 0.2764, 0.5846], ["In", 0.146, 0.8016, 0.6611], ["Mg", 0.0787, 0.6201, 0.7367], ["O", 0.3652, 0.8837, 0.9837], ["In", 0.5319, 0.1887, 0.598], ["O", 0.4157, 0.3608, 0.7888], ["O", 0.7707, 0.6806, 0.8046], ["O", 0.5055, 0.7792, 0.5307], ["Mg", 0.3756, 0.4221, 0.9238], ["Mg", 0.3777, 0.8765, 0.5007], ["O", 0.4788, 0.0083, 0.4824], ["O", 0.0905, 0.8142, 0.8006], ["Mg", 0.4901, 0.009, 0.7668], ["Mg", 0.8271, 0.5211, 0.8058], ["In", 0.2015, 0.1891, 0.7391], ["O", 0.424, 0.9975, 0.898], ["O", 0.6132, 0.5111, 0.6393], ["O", 0.3779, 0.1584, 0.7286], ["O", 0.5512, 0.7649, 0.9554], ["O", 0.1228, 0.3139, 0.8218], ["In", 0.659, 0.388, 0.5273], ["O", 0.798, 0.0438, 0.6886]]}, "definitions": "The barrier for holes is the channel's valence edge less the insulator's, and that for electrons is the insulator's conduction edge less the channel's. By our own rule, the glass's valence edge passes over one filled level for every 20 anions, which in oxides usually puts it 0.2 to 0.7 eV under the highest, and with nitrogen can put it further. Its conduction edge passes over up to as many empty levels that are spread over fewer than ten atoms.", "run_times": ["r²SCAN and HSE06 on the channel's crystal in our DFT code (8 atoms): 44 s on 16 vCPUs (Intel Xeon).", "melt, quench and vibrations of the glass with PET-MAD, 6 runs (129 atoms): 2,327 to 3,607 s each on 4 vCPUs (AMD EPYC).", "r²SCAN relaxation of the glass in our DFT code, 6 runs (129 atoms): 152 to 751 s each on 16 vCPUs (Intel Xeon).", "levels of the glass in our DFT code, once with HSE06 and twice with dielectric-dependent PBE0, 6 runs (129 atoms): 602 to 876 s each on 16 vCPUs (Intel Xeon).", "melt and quench of the insulator on the channel with PET-MAD, 10 runs (261 atoms): 727 to 1,383 s each on 16 vCPUs (AMD EPYC, Intel Xeon).", "r²SCAN relaxation of the stack in our DFT code, 10 runs (261 atoms): 333 to 827 s each on 16 vCPUs (Intel Xeon)."]}